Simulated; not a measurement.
{"formula": "LaP2", "space_group": "Cc", "property": "dielectric response", "method": {"name": "r²SCAN perturbation theory, at 0 K", "program": "dft", "known_error": "In our tests against measurements, in r²SCAN, electronic permittivities of main-group and closed-shell compounds were typically 4% too high (65 crystals), and static ones from 20 to 40 were 16% off (20, mostly measured at room temperature)."}, "notes": ["In our tests on crystals that have gaps under 1.5 eV and no Pb or Bi, the electronic permittivity was up to 40% off.", "The indices and the reflectance, at normal incidence, hold well below the gap and above the vibrations, and the polarisability is by Clausius and Mossotti's relation. A single permittivity is a mean over directions, and the single index and the reflectance follow from the mean electronic permittivity. The principal indices are listed lowest first, and the birefringence is their spread.", "Tensors have x along a and y in the plane of a and b, and a Born tensor is that of the atom at its site's listed position, with a row for each direction of the field. An element's sites are numbered in the structure's order.", "The listed frequencies are harmonic, at Γ and transverse, with each degenerate set given once. Stability away from Γ wasn't calculated.", "The static permittivity is for a cell that keeps its shape, so it leaves out any part from a piezoelectric strain."], "caution": "Some of these results are doubtful; see the notes after them.", "values": {"static_permittivity": 22.4, "electronic_permittivity": 13.5, "ionic_permittivity": 8.89, "refractive_index": 3.68, "principal_refractive_indices": [3.633, 3.685, 3.719], "birefringence": 0.086, "reflectance_below_the_gap": 0.328, "electronic_polarisability_Å3_per_formula_unit": 13.4, "static_permittivity_tensor": [[21.5, 0, -0.1], [0, 23.8, 0], [-0.1, 0, 21.9]], "electronic_permittivity_tensor": [[13.3, 0, -0.2], [0, 13.8, 0], [-0.2, 0, 13.5]], "born_charges_e": [{"site": "La1", "mean": 4.17, "tensor": [[4.11, -0.03, -0.45], [0.43, 4.69, -0.62], [-0.6, -0.3, 3.7]]}, {"site": "La2", "mean": 3.73, "tensor": [[3.35, 0.26, 0.28], [0.36, 3.81, 0.7], [0.32, 0.67, 4.01]]}, {"site": "La3", "mean": 3.53, "tensor": [[3.31, -0.36, 0.82], [-0.34, 3.22, -0.54], [0.4, -0.64, 4.07]]}, {"site": "La4", "mean": 4.2, "tensor": [[4.2, -0.4, -0.75], [-0.45, 4.54, 0.22], [0.12, 0.11, 3.85]]}, {"site": "P1", "mean": -2.99, "tensor": [[-3.02, -0.27, -0.09], [0, -2.62, 0.09], [-0.26, -0.25, -3.32]]}, {"site": "P2", "mean": -3.09, "tensor": [[-2.94, -0.08, -0.23], [0.16, -2.7, 0.27], [0.14, 0.48, -3.62]]}, {"site": "P3", "mean": -2.15, "tensor": [[-2.47, -0.14, 0.11], [-0.16, -1.76, -0.33], [0.19, 0.36, -2.21]]}, {"site": "P4", "mean": -0.76, "tensor": [[0.72, 0.28, -0.82], [0.02, -1.33, 0.46], [-1.12, 0.53, -1.68]]}, {"site": "P5", "mean": -0.41, "tensor": [[-0.35, -0.04, 0.19], [0.07, -2.03, -0.37], [0.06, -0.36, 1.14]]}, {"site": "P6", "mean": -2.85, "tensor": [[-2.56, -0.05, -0.12], [0.07, -3.26, 0.42], [-0.14, 0.13, -2.74]]}, {"site": "P7", "mean": -0.57, "tensor": [[-1.14, 0.84, 0.88], [0.52, -0.03, -0.16], [0.65, 0.04, -0.55]]}, {"site": "P8", "mean": -2.8, "tensor": [[-3.21, -0.46, 0.18], [0.14, -2.55, 0.09], [0.24, 0.26, -2.65]]}], "infrared_active_frequencies_cm-1": [70, 75, 82, 82, 86, 87, 88, 93, 94, 98, 99, 101, 104, 107, 110, 116, 117, 126, 130, 133, 137, 138, 139, 153, 158, 160, 163, 167, 171, 172, 173, 175, 180, 186, 186, 197, 199, 200, 207, 209, 209, 221, 221, 224, 228, 236, 239, 242, 248, 251, 254, 261, 262, 269, 273, 278, 285, 332, 338, 377, 379, 404, 405, 415, 415, 424, 426, 440, 441], "permittivity_that_each_adds": [0.04, 0.05, 0.02, 0.14, 0.05, 0.06, 0.09, 0.01, 0.0, 0.01, 0.0, 0.0, 0.02, 0.03, 0.24, 0.11, 0.28, 0.01, 0.01, 0.03, 0.19, 0.02, 0.27, 0.41, 0.76, 0.94, 0.06, 0.23, 0.01, 0.11, 0.4, 0.08, 0.24, 0.4, 0.05, 0.49, 0.58, 0.12, 0.2, 0.34, 0.11, 0.01, 0.15, 0.01, 0.04, 0.08, 0.42, 0.1, 0.0, 0.05, 0.03, 0.06, 0.14, 0.13, 0.0, 0.05, 0.0, 0.0, 0.05, 0.02, 0.0, 0.1, 0.0, 0.0, 0.04, 0.09, 0.0, 0.07, 0.01], "other_optical_frequencies_cm-1": [], "highest_polar_longitudinal_frequency_cm-1": 445}, "structure": {"cell": {"a": 12.598, "b": 14.034, "c": 8.881, "beta": 134.65}, "sites": [["La", "4a", 0, 0.0376, 0], ["La", "4a", 0.1036, 0.4572, 0.9107], ["La", "4a", 0.1766, 0.2279, 0.7529], ["La", "4a", 0.3802, 0.1919, 0.5569], ["P", "4a", 0.0639, 0.1332, 0.3556], ["P", "4a", 0.2046, 0.3794, 0.3185], ["P", "4a", 0.294, 0.1289, 0.1459], ["P", "4a", 0.3135, 0.0346, 0.9538], ["P", "4a", 0.3213, 0.3722, 0.6552], ["P", "4a", 0.3954, 0.3691, 0.105], ["P", "4a", 0.4619, 0.2443, 0.3068], ["P", "4a", 0.4652, 0.1152, 0.9607]], "relaxed_in": "r²SCAN", "starting_structure": "a measured one from the Crystallography Open Database"}, "ground_state": {"method": "r²SCAN", "program": "dft", "energy_above_hull_meV_per_atom": 0, "magnetic_order": "none"}, "notes_on_the_results": {"notes": ["The k-mesh may be coarse for the vibrations. It wasn't refined further, since a small error in their forces would change the static permittivity by under 4%.", "The least direct gap is only 1.00 eV in r²SCAN, whose gaps are usually too narrow, so the electronic permittivity and the figures that grow with it may be too large. In our tests r²SCAN's ε∞ was 7% above measurement in GaAs, but 29% in Cu₂O, whose band edge has d states.", "Of the 8.89 that the ions add to the mean permittivity, 0.94 comes from the vibration at 160 cm⁻¹ (kinetic energy 84% P and 16% La) and 0.76 from that at 158 cm⁻¹ (85% P and 15% La). The lowest vibration that adds 0.1 or more is at 82 cm⁻¹ (88% La and 12% P), and adds 0.14. The polar vibrations' mean frequency, weighted by what each adds and taken over inverse squares, is 161 cm⁻¹.", "The lowest optical vibration's kinetic energy is 91% La, and the highest one's 100% P.", "The remaining notes are on the crystal's structure and ground state.", "At its size, the gap in r²SCAN is typically 20 to 40% too narrow, by our tests, and can be under half the real one."]}, "run_times": {"this_property": ["r²SCAN DFPT Γ-point phonons, permittivity and Born charges with their ground state (24 atoms, 48 k-points, further k-points of its own for the field's response): 2.6 min on 16 vCPUs (AMD EPYC)."]}}